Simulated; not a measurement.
{"formula": "K2PbVCl6", "space_group": "P-1", "property": "electric field gradients and quadrupole couplings", "method": {"name": "r²SCAN+U+rVV10 (U = 1 eV on V)", "program": "dft", "known_error": "In our tests on 74 crystals, none a known magnet or with a U, 83 quadrupole couplings lay typically 10% from the measured ones, but small ones can be far off, and in four salts with nearly degenerate d orbitals Fe's Mössbauer splittings were mostly 1.6 to 3 times too large."}, "notes": ["The gradients are for atoms at rest. Vzz is the tensor's principal value of largest size. A coupling is the size of eQVzz/h, for the isotope's tabulated quadrupole moment Q (Stone, IAEA, INDC(NDS)-0833, 2021). A site's number counts its element's sites in the structure's order.", "Spin–orbit coupling is left out, which can move the gradients at and beside Pb. In our tests it moved some heavy elements' by next to nothing, and Bi's in Bi₂Se₃ by over half.", "We haven't compared a gradient at Pb with measurement, so the known error doesn't cover it.", "The gradients are those of the magnetic state, whose order, uneven filling of the orbitals or slight distortion can give a site a gradient or an asymmetry that the structure's symmetry forbids. Where it makes a site's atoms differ, the largest is given. An NQR line leaves out the hyperfine field of that order, which would split it.", "The remaining notes are on the crystal's structure and ground state.", "In our tests on five chlorides and bromides, the gap in r²SCAN with a U was up to 1.5 eV too narrow.", "With spin–orbit coupling a gap in r²SCAN+U+rVV10 is usually too narrow, so it needn't be nearer the real one than the gap without.", "r²SCAN+U+rVV10 can choose the wrong magnetic order, or give one to a crystal that really has none."], "caution": "The crystal's structure or ground state is in some doubt; see the notes after the results.", "values": {"sites": {"K": {"Vzz_1e21_V_per_m2": -1.04, "asymmetry": 0.5, "isotope": "39K", "quadrupole_coupling_size_MHz": 1.52, "highest_NQR_line_MHz": 0.79}, "Pb": {"Vzz_1e21_V_per_m2": 3.39, "asymmetry": 0.57}, "V": {"Vzz_1e21_V_per_m2": 0.152, "asymmetry": 0.63, "isotope": "51V", "quadrupole_coupling_size_MHz": 0.192, "highest_NQR_line_MHz": 0.039}, "Cl1": {"Vzz_1e21_V_per_m2": 8.16, "asymmetry": 0.04, "Vzz_axis": "at 15° to its shortest bond (to V)", "isotope": "35Cl", "quadrupole_coupling_size_MHz": 16.1, "highest_NQR_line_MHz": 8.06}, "Cl2": {"Vzz_1e21_V_per_m2": 8.04, "asymmetry": 0.12, "Vzz_axis": "at 14° to its shortest bond (to V)", "isotope": "35Cl", "quadrupole_coupling_size_MHz": 15.9, "highest_NQR_line_MHz": 7.96}, "Cl3": {"Vzz_1e21_V_per_m2": 8.24, "asymmetry": 0.03, "Vzz_axis": "at 12° to its shortest bond (to V)", "isotope": "35Cl", "quadrupole_coupling_size_MHz": 16.3, "highest_NQR_line_MHz": 8.14}}}, "structure": {"cell": {"a": 7.16, "b": 7.231, "c": 7.327, "alpha": 90.58, "beta": 118.34, "gamma": 119.2}, "sites": [["K", "2i", 0.4952, 0.2552, 0.7267], ["Pb", "1a", 0, 0, 0], ["V", "1g", 0, 0.5, 0.5], ["Cl", "2i", 0.0206, 0.8087, 0.3422], ["Cl", "2i", 0.0804, 0.7062, 0.8333], ["Cl", "2i", 0.4699, 0.6807, 0.6852]], "relaxed_in": "r²SCAN+U+rVV10 (U = 1 eV on V)", "starting_structure": "a calculated one from the Alexandria database"}, "ground_state": {"method": "r²SCAN+U+rVV10", "program": "dft", "energy_above_hull_meV_per_atom": 47, "magnetic_order": "antiferromagnetic", "kind_of_order_is_decided_in_this_method": false}, "notes_on_the_results": {"notes": ["By Löwdin's projections, Cl1's p orbital along the axis of Vzz holds 1.75 electrons, and the two across it 1.93 each on average; Cl2's p orbital along the axis of Vzz holds 1.76 electrons, and the two across it 1.93 each on average; Cl3's p orbital along the axis of Vzz holds 1.75 electrons, and the two across it 1.93 each on average. These counts move charge from anions to cations, so they compare only between sites with like neighbours, and to about 0.03 electron. In our tests an imbalance of under 0.2 electron followed the gradient poorly.", "The remaining notes are on the crystal's structure and ground state.", "The magnetic order is undecided, since the lowest states are too close to rank with confidence. The spins lie 7.2 Å or more apart and hardly couple, so they would be paramagnetic at all but the lowest temperatures.", "The gap depends on the order: in r²SCAN+U+rVV10 and on the same k-points, another state, with a net moment of 3.0 μB per formula unit, has a gap that is 0.19 eV narrower."]}, "run_times": {"this_property": ["r²SCAN+U+rVV10 single point with electric field gradients (20 atoms, 72 k-points, spin-polarised): 55 s on 16 vCPUs (Intel Xeon).", "r²SCAN+U+rVV10 single point (20 atoms, 72 k-points, spin-polarised): 90 s on 16 vCPUs (Intel Xeon).", "Together these used 39 vCPU-minutes."]}}